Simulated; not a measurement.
{"formula": "Y6CTe3Se2", "space_group": "C2/m", "property": "orbital make-up of the electronic states", "method": {"name": "r²SCAN+rVV10, with Löwdin's projections of the states", "program": "our DFT code", "known_error": "In our tests on 61 crystals, our DFT code and VASP agreed within 0.05 eV on a centre and 1 point on a share nine times in ten, but another choice of orbitals often changes a share by 10 to 60% of itself, and typically moves a centre by 0.1 eV, or by 0.3 for an early metal's d and 0.7 for a metal's p."}, "notes": ["Our DFT code projects the states on free atoms' orbitals, made orthogonal by Löwdin's method, and our own script averages over energy, so counts and shares are approximate.", "A shell's centre is the mean energy of the middle 80% of its filled states, over all its element's atoms, and its marks are the means around their 10% and 90% points. Its count includes its share of the bonds, so a formally empty shell has one too.", "Energies are from the Fermi level, and states are counted down to −17 eV. A shell may have gaps between its marks, so its centre is a mean and needn't be a level. Weight in a distant band can pull a mark far out, and the centre too.", "Densities of states are of both spins, and are converged to about 5%, except beside narrow peaks and in dips. Those at the Fermi level are averaged over about 0.1 eV, so beside a steep edge they take in its tail.", "The rest of the states lies in shells that aren't named, such as most elements' outer s, or in no orbital, as between the atoms. Most metals' empty p shells aren't projected on, so their neighbours' counts and shares take in part of that weight.", "The d shell of Y is wide enough to take in part of the neighbours' states, so its weight in the filled states and at the Fermi level can be too high.", "These states are calculated without spin–orbit coupling, which would split Se 4p and Te 5p."], "structure": {"cell": {"a": 7.096, "b": 12.258, "c": 7.288, "beta": 108.82}, "sites": [["Y", "4i", 0.2257, 0, 0.7892], ["Y", "8j", 0.2159, 0.1491, 0.2022], ["C", "2a", 0, 0, 0], ["Te", "2d", 0, 0.5, 0.5], ["Te", "4h", 0, 0.1764, 0.5], ["Se", "4g", 0, 0.3352, 0]], "relaxed_in": "r²SCAN+rVV10", "starting_structure": "a calculated one from the Alexandria database"}, "values": {"filled_shells": {"Y 4d": {"electrons_per_atom": 2.1, "centre_eV": null, "lower_mark_eV": null, "upper_mark_eV": -0.3}, "C 2p": {"electrons_per_atom": 3.3, "centre_eV": -2.64, "lower_mark_eV": -3.2, "upper_mark_eV": -2.4}, "Te 5s": {"electrons_per_atom": 1.6, "centre_eV": -12.4, "lower_mark_eV": -12.8, "upper_mark_eV": -11.7}, "Te 5p": {"electrons_per_atom": 4.6, "centre_eV": -3.98, "lower_mark_eV": -5.5, "upper_mark_eV": -2.6}, "Se 4p": {"electrons_per_atom": 4.6, "centre_eV": -5.07, "lower_mark_eV": -6.0, "upper_mark_eV": -3.7}}, "states_at_the_fermi_level_per_eV_per_atom": 0.4, "mean_states_per_eV_per_atom_in_ranges_from_the_fermi_level": {"−1.5 to 0 eV": 0.22, "−0.3 to 0 eV": 0.44, "0 to 0.3 eV": 0.38, "0 to 1.5 eV": 0.5}, "shares_at_the_fermi_level_percent": {"Y 4d": 86, "Te 5p": 5, "Se 4p": 2, "C 2p": 1, "the rest": 6}, "states_at_the_fermi_level_per_eV_per_atom_of_its_element": {"Y 4d": 0.69, "C 2p": 0.064, "Te 5s": 0.007, "Te 5p": 0.079, "Se 4p": 0.05}}, "ground_state": {"method": "r²SCAN+rVV10", "program": "our DFT code", "energy_above_hull_meV_per_atom": 3, "magnetic_order": "none"}, "notes_on_the_results": {"notes": ["Part of Y 4d lies far down, among the s bands, which pull its lower mark down to −9.5 eV, and can pull its centre too, which comes out at −3.38 eV, so neither is given as a value.", "Within 1.5 eV of the Fermi level the density of states, per eV and atom and averaged over about 0.1 eV, is highest (0.87) at the upper end of that range. Unaveraged, it is under 0.002, as in a gap or a very light band, from about −1.82 to −1.37 eV."]}, "run_times": {"this_property": ["Our DFT code, r²SCAN+rVV10 single point with density of states (12 atoms, 180 k-points, 1,210-point k-mesh for the density of states): 57 s on 16 vCPUs (AMD EPYC)."]}}